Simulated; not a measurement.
{"formula": "CuGaSe2", "space_group": "I-42d", "property": "permittivity and refractive index", "units": {}, "notes": ["The starting structure is a measured one from the Crystallography Open Database, with 8 atoms in the primitive cell.", "A method without structure_from relaxed the crystal itself. Its time sums all of its runs on this crystal, with any search of magnetic orders. A method with structure_from starts from that ground state, whose runs its time leaves out, and so does one with relaxed_again_from, which then relaxes the crystal by its own method. Runs on elements and free atoms, which many crystals share, are mostly left out too. Machines differ, so like runs' times can differ severalfold. K-points are counted before symmetry."], "calculated": {"hybrid functionals": [{"method": "HSE06", "program": "dft", "structure_from": "HSE06", "calculation": "the dielectric response", "qualified_as": {"refractive index": "of the electrons alone, at long wavelengths", "birefringence": "of the electrons alone, at long wavelengths; in size"}, "notes": ["The force constants come from a coarser k-mesh than usual, and are corrected by the change that r²SCAN shows between the two."], "values": {"static permittivity": 9.95, "electronic permittivity": 7.61, "refractive index": 2.76, "birefringence": 0.0105}, "details": {"static permittivity": "a mean over directions, with 9.7 along a and 10.5 along c of the calculated I-42d cell", "electronic permittivity": "a mean over directions, with 7.59 along a and 7.65 along c of the calculated I-42d cell", "refractive index": "a mean over directions, with 2.75 along a and 2.77 along c of the calculated I-42d cell"}, "vCPU_hours": 13, "longest_run": "HSE06 DFPT permittivity and Born charges with their ground state (8 atoms, 6×6×6 k-mesh, 10×10×10 k-mesh for the field's response in a reduced basis, 3×3×3 k-mesh for the exact exchange in that response): 12 min on 32 vCPUs (AMD EPYC)"}, {"method": "r²SCAN with independent particles and HSE06's gap", "program": "dft", "structure_from": "r²SCAN", "calculation": "an absorption spectrum", "qualified_as": {"electronic permittivity": "a mean over directions", "refractive index": "at long wavelengths; a mean over directions", "birefringence": "at long wavelengths; in size"}, "values": {"electronic permittivity": 8.16, "refractive index": 2.86, "birefringence": 0.0102}, "vCPU_hours": 0.57, "longest_run": "r²SCAN single point with independent-particle optics (8 atoms, 200 k-points, 34 empty bands): 4.0 min on 4 vCPUs (Intel Xeon)"}]}, "without_a_value": [{"methods": ["the dielectric response, on r²SCAN", "the dielectric response, on revPBE+D3", "the dielectric response, on r²SCAN+rVV10", "the dielectric response, on r²SCAN+D3", "the dielectric response, on r²SCAN+D4"], "why": "It ran, and gave no value of this that we count. Its report says: This tool's values are printed only as calculated, and are too unsure to count as results. The response to a field didn't converge with the k-points."}, {"methods": ["a repeat of the dielectric response, on r²SCAN"], "why": "It ran, and gave no value of this that we count. Its report says: The response to a field didn't converge with the k-points."}, {"methods": ["the dielectric response, on HSE06+D3"], "why": "It ran, and gave no value of this that we count. Its report says: This tool's values are printed only as calculated, and are too unsure to count as results. The response to a field didn't converge with the k-points of our usual mesh, and a run on a finer one gave no result. "}, {"methods": ["the dielectric response, on HSEsol"], "why": "It ran, and gave no value of this that we count. Its report says: This tool's values are printed only as calculated, and are too unsure to count as results. The response to a field didn't converge with the k-points of our usual mesh, and a run on a finer one gave no result. "}, {"methods": ["the dielectric response, on PBE0", "the dielectric response, on B3LYP", "the dielectric response, on r²SCANh", "the dielectric response, on r²SCAN0"], "why": "It ran, and gave no value of this that we count. Its report says: This tool's values are printed only as calculated, and are too unsure to count as results. The response to a field didn't converge with the k-points of our usual mesh, nor with those of a finer one."}, {"methods": ["the dielectric response, on LDA"], "why": "It ran, and gave no value of this that we count. Its report says: This tool's values are printed only as calculated, and are too unsure to count as results. In LDA the least direct gap is only 0.17 eV, which is under the limit that we set for relying on the response to a field."}, {"methods": ["the dielectric response, on PBEsol"], "why": "It ran, and gave no value of this that we count. Its report says: This tool's values are printed only as calculated, and are too unsure to count as results. In PBEsol the least direct gap is only 0.12 eV, which is under the limit that we set for relying on the response to a field."}, {"methods": ["the dielectric response, on RPBE"], "why": "Our set-up doesn't run it: A permittivity needs an insulator, and this crystal has no gap, or almost none. That goes by its ground state in RPBE, and not by the real crystal."}, {"methods": ["the dielectric response, on revPBE"], "why": "Our set-up doesn't run it: A permittivity needs an insulator, and this crystal has no gap, or almost none. That goes by its ground state in revPBE, and not by the real crystal."}, {"methods": ["the dielectric response, on BLYP"], "why": "Our set-up doesn't run it: A permittivity needs an insulator, and this crystal has no gap, or almost none. That goes by its ground state in BLYP, and not by the real crystal."}, {"methods": ["the dielectric response, on PBE"], "why": "Our set-up doesn't run it: A permittivity needs an insulator, and this crystal has no gap, or almost none. That goes by its ground state in PBE, and not by the real crystal."}, {"methods": ["the dielectric response, on PBE+D3"], "why": "It ran, and gave no value of this that we count. Its report says: This tool's values are printed only as calculated, and are too unsure to count as results. In PBE+D3 the least direct gap is only 0.16 eV, which is under the limit that we set for relying on the response to a field."}]}